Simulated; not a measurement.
{"formula": "CaWO4", "space_group": "P2/c", "property": "surface energy and band edges", "of": {"face": "(1 1 -1)", "termination": "O, with O at 0.15 Å and O at 0.39 Å beneath it as cut"}, "method": {"name": "r²SCAN on a slab, with HSE06 for the band edges that are marked so", "program": "dft", "known_error": "In our tests on ten faces, ionisation energies were on average 0.4 eV off in HSE06 and 0.8 in r²SCAN, and up to 1.1 and 1.7 too low (MgO), and seven faces' affinities 0.3 and 0.4 eV off on average, and up to 0.9 and 1.2; the surface energy is untested."}, "notes": ["The band edges are the crystal's own, and leave out the face's states in the gap.", "The cut breaks 8.3 Ca–O (2.29 to 2.49 Å) and 4.1 W–O (1.91 Å) bonds per nm², for the two new faces together.", "The slab is bare and stoichiometric. A learned potential (PET-OMat) chose its cut and starting positions, from which r²SCAN relaxed it, with its middle held. A reconstruction may have been missed.", "The values leave out spin–orbit coupling.", "The remaining notes are on the crystal's structure and ground state.", "In a wide-gap oxide of Ti, V, Nb, Ta, Mo or W, the gap in r²SCAN is typically 0 to 15% below the measured edge of absorption, by our tests."], "caution": "Some of these results are doubtful; see the notes after them.", "values": {"surface_energy_J_per_m2": 0.59, "ionisation_energy_eV": 7.72, "electron_affinity_eV": 3.86, "ionisation_energy_hse06_eV": 8.52, "electron_affinity_hse06_eV": 3.55, "gap_at_face_eV": 3.61, "filled_surface_states_above_valence_top_eV": 0.25, "tensile_surface_stress_averaged_over_directions_N_per_m": 1.1, "outer_atoms_move_out_from_slab_middle_A": {"O": 0.37}}, "structure": {"cell": {"a": 5.161, "b": 5.713, "c": 5.189, "beta": 94.28}, "sites": [["Ca", "2e", 0, 0.2209, 0.25], ["W", "2f", 0.5, 0.6844, 0.25], ["O", "4g", 0.2647, 0.1157, 0.6121], ["O", "4g", 0.2901, 0.4169, 0.0164]], "relaxed_in": "r²SCAN", "starting_structure": "a guess, made by putting other elements into another crystal's structure, and relaxing or resizing it with learned potentials", "slab": {"atoms": 72, "thickness_A": 19.0, "surface_cell": {"a": 7.04, "b": 7.7, "gamma": 117.0}}}, "ground_state": {"method": "r²SCAN", "program": "dft", "energy_above_hull_meV_per_atom": 33, "magnetic_order": "none"}, "notes_on_the_results": {"notes": ["Relaxing moves O atoms by up to 1.2 Å, so the values are of a face that has rearranged, and may no longer end as it was cut.", "The remaining notes are on the crystal's structure and ground state.", "The crystal lies 33 meV per atom above another structure of this formula, a measured one (COD 9009627) in space group I4_1/a."]}, "run_times": {"this_property": ["The learned potential PET-OMat, first guess at the structure, which DFT may not use (12 atoms): 12 s on 4 vCPUs (Intel Xeon).", "The learned potential PET-OMat, screening and relaxations of candidate slabs, 3 runs (at most 128 atoms): from 1.7 min (1 face) to 6.0 min (13 faces) on 16 vCPUs, summing to 9.7 min.", "r²SCAN relaxation in a fixed cell, 6 runs (cell with vacuum): from 12 s (36 atoms, 16 k-points, 7 steps) to 74 s (72 atoms, 9 k-points, 8 steps) on 16 vCPUs, summing to 3.6 min.", "r²SCAN single point, 7 runs: from 9 s (12 atoms, 80 k-points) to 39 s (36 atoms, 16 k-points, cell with vacuum) on 4 vCPUs (Intel Xeon), summing to 2.2 min.", "r²SCAN single point, 5 runs (cell with vacuum): from 13 s (36 atoms, 9 k-points) to 30 s (48 atoms, 16 k-points) on 16 vCPUs (Intel Xeon), summing to 1.8 min.", "r²SCAN single point with band energies, 3 runs (cell with vacuum): from 30 s (36 atoms, 16 k-points, bands at 38 k-points) to 65 s (72 atoms, 9 k-points, bands at 20 k-points) on 16 vCPUs (Intel Xeon), summing to 2.4 min.", "r²SCAN single point with band energies, 2 runs (12 atoms, bands at 1 k-point): 7 s (36 k-points) and 8 s (48 k-points) on 4 vCPUs (Intel Xeon).", "HSE06 single point with band energies (12 atoms, 36 k-points, bands at 4 k-points): 16 s on 16 vCPUs (Intel Xeon).", "HSE06 single point, 3 runs (cell with vacuum): from 22 s (24 atoms, 9 k-points) to 56 s (36 atoms, 9 k-points) on 16 vCPUs, summing to 1.8 min.", "Together these used 5.4 vCPU-hours.", "These runs were for 3 cuts of its faces together."]}}